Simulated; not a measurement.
{"property": "adsorption energy", "adsorbate": "GaMe3", "adsorbate_name": "trimethylgallium", "adsorbate_formula": "C3H9Ga", "surface": "Ru(0001), with a full layer of H in fcc hollows", "series": ["Adsorption of compounds of Ga on Ru(0001), with a full layer of H in fcc hollows, changing the ligands", "Adsorption of the compounds MMe3 on Ru(0001), with a full layer of H in fcc hollows, changing the central atom M", "Adsorption of GaMe3 on Ru(0001), changing how the surface is ended"], "definition": "The energy of the slab with one adsorbate, less those of the relaxed clean slab and the free adsorbate, so that a negative one means binding. It has no zero-point, thermal or spin–orbit term.", "method": "Plane-wave PAW DFT, with a dipole correction and Gaussian smearing of 0.2 eV, extrapolated to none. r²SCAN+rVV10 relaxed the slabs at a cutoff of 570 eV with a shifted 2×2 mesh, and their energies are single points with a shifted 3×3 mesh. rev-vdW-DF2 and vdW-DF2 each relaxed the lowest structure and its references again, with no search of its own (so a looser form may be lower in it) and with the slab scaled to its own lattice, at 510 eV (570 for vdW-DF2). The free adsorbate is in a box, at Γ with 0.01 eV of smearing, relaxed from a conformer that the learned potential OrbMol chose. The DFT code's cutoffs are the middle of a smooth edge, and its single points have its search for lower electronic states. The slab's runs have no spin.", "slab": "The slab was cut from the bulk crystal, with 4 atomic layers. The lowest 2 are held at the bulk's places. Its cell has 64 Ru and 16 H, and one adsorbate on one side, which is 0.99 per nm².", "search": "The learned potential PET-MAD with D3 and another learned potential proposed poses from 240 starts and 48 further moves. DFT took a few steps in 10 trials, and went on to relax 4. The search was for the whole molecule, and didn't look for its reactions, whose products may lie much lower. Starts were put in contact, so a barrier may lie between the gas and a structure here.", "known_errors": "This sort of face wasn't checked against measurements. On others r²SCAN+rVV10 mostly bound small adsorbates too strongly, with mean errors of 23% for atoms, radicals and CO on bare metals, 31% for other molecules there and 41% on bare conducting compounds. Against the RPA on its own structures, on Cu, Ru, Mo and TiN, r²SCAN+rVV10 bound molecules more strongly by 0.42 eV on average (44%, in 38 cases), and atoms and radicals by 0.45 eV (12%, in 17). rev-vdW-DF2 did so by 21% and 13%. In 70 random cases, two searches that were at least as thorough as this one differed by over 0.05 eV in five (by up to 1.2 eV, or about 50%), and in a sixth only one of them found a minimum with the molecule whole. So a lower structure is missed in a few per cent or more. In 25 cases, 1.3 to 2 times the area moved the energy by 0.02 eV on average (1%), and 0.19 at most. On ten metallic faces two more held layers moved CO's and O's energies by 0.06 eV on average (2%), and by 0.13 at most.", "adsorption_energy_eV": {"r²SCAN+rVV10": -0.6, "rev-vdW-DF2": -0.48, "vdW-DF2": -0.46}, "agreement": "The 3 functionals agree on the sign. They span 0.14 eV, or 23% of r²SCAN+rVV10's value.", "log10_of_the_desorption_rate_per_s": {"about": "Only an estimate, which takes the binding energy for the barrier. Its prefactor of 1e16 per second is assumed, and could be off by two or three powers of ten. Each 0.1 eV of error in the energy is about another, and r²SCAN+rVV10 mostly binds too strongly, so the true rate is probably higher, and may lie outside the range. A reaction may come first.", "150 °C": {"r²SCAN+rVV10": 9, "range_over_the_functionals": [9, 11]}, "300 °C": {"r²SCAN+rVV10": 11, "range_over_the_functionals": [11, 12]}}, "in_r²SCAN+rVV10": {"geometry": {"about": "A bond here is a distance within 0.4 Å of the sum of two covalent radii, or 0.3 Å with H.", "binding": "No atom of it is within bonding distance of the surface, and it has no ordinary hydrogen bond.", "pair_that_comes_nearest_to_a_bond_ang": {"adsorbate Ga to surface Ru": 3.88}, "height_of_its_lowest_Ga_over_the_outermost_Ru_ang": 3.58, "largest_move_in_the_slab_but_for_H_ang": {"Ru": 0.0}, "shortest_distance_to_its_periodic_images_ang": 5.7}, "parts_of_the_energy_eV": {"straining_the_slab": 0.0, "straining_the_adsorbate": 0.03, "between_its_periodic_images_without_the_slab": 0.0, "joining_the_two_in_those_shapes": -0.63}, "rVV10's_term_within_the_whole_eV": -0.43, "bader_charges_e": {"net_on_the_adsorbate's_atoms": -0.02}, "dipole_of_the_free_adsorbate_debye": 0.0, "work_function_clean_and_covered_eV": [5.08, 5.03], "d_band_centre_of_the_clean_site_from_the_fermi_level_eV": {"Ru": -1.82}, "structure": {"about": "In Å, from the slab's nearest atom, with z along the outward normal.", "cell_ang": [[10.788, 0.0, 0.0], [-5.394, 9.343, 0.0], [0.0, 0.0, 28.0]], "adsorbate": ["Ga 2.65 1.54 2.56", "C 0.95 0.57 2.74", "H 0.75 0.47 3.81", "H 0.98 -0.43 2.31", "H 0.10 1.11 2.30", "C 2.66 3.50 2.74", "H 1.78 3.98 2.30", "H 3.55 3.97 2.32", "H 2.65 3.72 3.81", "C 4.34 0.56 2.74", "H 4.52 0.44 3.81", "H 4.29 -0.44 2.30", "H 5.19 1.09 2.32"], "nearest_atoms_of_the_slab": ["H 0.00 0.00 0.00", "H 5.41 0.00 0.00", "H 2.71 4.69 0.00", "H 2.70 -0.01 0.02", "H 1.35 2.34 0.02", "H 4.07 2.35 0.02", "H -1.34 2.34 0.02", "H 0.01 4.67 0.02", "H 4.05 -2.33 0.02", "H 1.36 -2.33 0.02", "H 5.40 4.67 0.02", "H 6.75 2.34 0.02", "Ru 4.05 0.79 -1.02", "Ru 2.71 3.12 -1.02", "Ru 1.36 0.79 -1.02", "Ru -1.34 0.79 -1.02", "Ru 0.01 -1.55 -1.02", "Ru 1.35 5.46 -1.02", "Ru 5.40 -1.55 -1.02", "Ru 4.05 5.46 -1.02", "Ru 6.75 0.79 -1.02", "H -2.69 0.00 0.02", "H -1.34 -2.33 0.02", "H 1.36 7.01 0.02", "Ru 2.71 -1.55 -1.02", "Ru 0.00 3.12 -1.02"]}}, "as_the_other_functionals_relaxed_it": {"rev-vdW-DF2": {"lattice_longer_by_percent": 0.5, "distance_from_its_Ga_to_Ru_ang": 4.01}, "vdW-DF2": {"lattice_longer_by_percent": 3.6, "distance_from_its_Ga_to_Ru_ang": 4.23}}, "orbital_levels_from_the_vacuum_eV": {"about": "An empty level within 1.2 eV of the vacuum is left out.", "r²SCAN+rVV10": {"free_adsorbate": {"highest_filled": -6.41}}}, "runs_below": "They are those on the slab with its adsorbate, and any that ran out of memory. The references' had like inputs, and are left out with their warnings. The first steps were stopped after six on purpose, which the DFT code can call a failure.", "run_times": ["relaxations with a learned potential, and not DFT (93 atoms): 26 s on one shared H100.", "search for poses with the learned potential PET-MAD-S 1.6.0 and D3 (93 atoms): 681 s on 16 vCPUs (Intel Xeon).", "r²SCAN+rVV10 first steps from several poses in the DFT code, 3 runs (93 atoms): 466 to 1,378 s each on 8 vCPUs (AMD EPYC, Intel Xeon).", "r²SCAN+rVV10 relaxation, 3 runs (93 atoms): 76 to 97 s each on 8 vCPUs (AMD EPYC).", "r²SCAN+rVV10 single point, 4 runs (93 atoms): 285 to 424 s each on 8 vCPUs (AMD EPYC).", "rev-vdW-DF2 relaxation (93 atoms): 158 s on 8 vCPUs (AMD EPYC).", "rev-vdW-DF2 single point (93 atoms): 90 s on 8 vCPUs (AMD EPYC).", "vdW-DF2 relaxation (93 atoms): 215 s on 8 vCPUs (AMD EPYC).", "vdW-DF2 single point (93 atoms): 83 s on 8 vCPUs (AMD EPYC)."]}